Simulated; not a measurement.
{"formula": "CaYCuS3", "space_group": "Pnma", "property": "orbital make-up of the electronic states", "method": {"name": "r²SCAN, with Löwdin's projections of the states", "program": "our DFT code", "known_error": "In our tests on 61 crystals, our DFT code and VASP agreed within 0.05 eV on a centre and 1 point on a share nine times in ten, but another choice of orbitals often changes a share by 10 to 60% of itself, and typically moves a centre by 0.1 eV, or by 0.3 for an early metal's d and 0.7 for a metal's p."}, "notes": ["Our DFT code projects the states on free atoms' orbitals, made orthogonal by Löwdin's method, and our own script averages over energy, so counts and shares are approximate.", "A shell's centre is the mean energy of the middle 80% of its filled states, over all its element's atoms, and its marks are the means around their 10% and 90% points. Its count includes its share of the bonds, so a formally empty shell has one too.", "Energies are from the valence-band top, and states are counted down to −12 eV, or −17 for Y 4d and S 3p. A shell may have gaps between its marks, so its centre is a mean and needn't be a level. Weight in a distant band can pull a mark far out, and the centre too.", "The shares of the highest filled and the lowest empty state are means over any states that are degenerate with them. Those within 0.3 eV can differ, since a flatter band nearby can outweigh that state.", "The rest of the states lies in shells that aren't named, such as most elements' outer s, or in no orbital, as between the atoms. Most metals' empty p shells aren't projected on, so their neighbours' counts and shares take in part of that weight.", "The empty d shell of Ca is projected on for the shares, and not for the counts.", "The d shells of Ca and Y are wide enough to take in part of the neighbours' states, so their weight in the filled states can be too high.", "The remaining notes are on the crystal's structure and ground state.", "r²SCAN puts Cu's and Ag's filled d levels too high, so such a compound's gap is typically 0.6 to 1.1 eV too narrow, and can close."], "caution": "The crystal's structure or ground state is in some doubt; see the notes after the results.", "structure": {"cell": {"a": 10.774, "b": 3.929, "c": 11.235}, "sites": [["Ca", "4c", 0.1824, 0.25, 0.0035], ["Y", "4c", 0.0115, 0.25, 0.687], ["Cu", "4c", 0.2566, 0.25, 0.2846], ["S", "4c", 0.1097, 0.25, 0.4366], ["S", "4c", 0.2766, 0.25, 0.684], ["S", "4c", 0.4522, 0.25, 0.3621]], "relaxed_in": "r²SCAN", "starting_structure": "a calculated one from the Open Quantum Materials Database"}, "values": {"filled_shells": {"Y 4d": {"electrons_per_atom": 1.8, "centre_eV": null, "lower_mark_eV": null, "upper_mark_eV": -1.2}, "Cu 3d": {"electrons_per_atom": 9.7, "centre_eV": -2.11, "lower_mark_eV": -3.9, "upper_mark_eV": -0.7}, "S 3p": {"electrons_per_atom": 5.0, "centre_eV": -3.21, "lower_mark_eV": -4.9, "upper_mark_eV": -0.9}}, "shares_within_0.3_eV_of_the_valence_band_top_percent": {"S 3p": 56, "Cu 3d": 36, "Y 4d": 3, "Ca 3d": 3, "the rest": 3}, "shares_within_0.3_eV_of_the_conduction_band_bottom_percent": {"Y 4d": 56, "Ca 3d": 23, "S 3p": 9, "Cu 3d": 4, "the rest": 8}, "shares_of_the_highest_filled_state_percent": {"S 3p": 63, "Cu 3d": 30, "Ca 3d": 3, "Y 4d": 1, "the rest": 3}, "shares_of_the_lowest_empty_state_percent": {"Y 4d": 50, "Ca 3d": 26, "S 3p": 9, "Cu 3d": 7, "the rest": 8}}, "ground_state": {"method": "r²SCAN", "program": "our DFT code", "energy_above_hull_meV_per_atom": 31, "magnetic_order": "none"}, "notes_on_the_results": {"notes": ["Part of Y 4d lies far down, among the s bands, which pull its lower mark down to −12.4 eV, and can pull its centre too, which comes out at −4.21 eV, so neither is given as a value.", "The remaining notes are on the crystal's structure and ground state.", "Started from a learned potential's guess instead, DFT relaxes the crystal into another form, with space group Pnma and 20.64 Å³ per atom, which is 31 meV per atom lower.", "The crystal lies 31 meV per atom above another structure of this formula, one from OQMD in space group Pnma too but with its atoms arranged differently."]}, "run_times": {"this_property": ["Our DFT code, r²SCAN single point with density of states, 2 runs (24 atoms, 63 k-points, 420-point k-mesh for the density of states): 72 s to 1.9 min each on 16 vCPUs (Intel Xeon).", "Of these, the runs added for the analysis of the shells (methods run: r²SCAN) used 19 vCPU-minutes.", "Of these, the runs added for the analysis of the band edges (methods run: r²SCAN) used 30 vCPU-minutes.", "A calculation may also rest on runs that weren't added for it."]}}